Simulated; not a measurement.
{"formula": "MoO3", "space_group": "P4/nmm", "property": "elastic stiffness", "method": {"name": "r²SCAN, from the stresses under strains of about 1% with the atoms relaxed, at 0 K", "program": "dft", "known_error": "In our tests of r²SCAN on semiconductors and insulators without moments, the bulk modulus was typically 6% from the measured one (167 crystals), and the shear modulus 4%, mostly too high (57)."}, "notes": ["The constants are the independent ones, in Voigt's notation, with x along a and y in the plane of a and b.", "The first three moduli are a polycrystal's, as Hill's means of Reuss's and Voigt's bounds, and they give the sound speeds and the Debye temperature. The hydrostatic bulk modulus is a single crystal's, in the limit of zero pressure. The minimum conductivity is Cahill's estimate of what vibrations alone would carry in the same solid fully disordered, at high temperature, and isn't the crystal's.", "An elastically stable crystal can still have unstable vibrations."], "caution": "Some of these results are doubtful; see the notes after them.", "structure": {"origin_choice": 2, "cell": {"a": 5.25, "c": 4.126}, "sites": [["Mo", "2c", 0.25, 0.25, 0.0866], ["O", "2c", 0.25, 0.25, 0.4979], ["O", "4d", 0, 0, 0]], "relaxed_in": "r²SCAN", "starting_structure": "a calculated one from the Alexandria database"}, "values": {"bulk_modulus_GPa": 107, "shear_modulus_GPa": 72.9, "young_modulus_GPa": 178, "poisson_ratio": 0.22, "elastically_stable": true, "elastic_constants_GPa": {"C11": 296, "C12": 148, "C13": 58.6, "C33": 82.5, "C44": 42.5, "C66": 235}, "density_g_per_cm3": 4.2, "hydrostatic_bulk_modulus_GPa": 79.4, "bulk_modulus_bounds_GPa": [79.4, 134], "shear_modulus_bounds_GPa": [54.4, 91.3], "universal_anisotropy_index": 4.1, "bulk_over_shear_modulus": 1.46, "young_moduli_along_x_y_z_GPa": [210, 210, 67.0], "linear_compressibilities_along_x_y_z_per_TPa": [0.8, 0.8, 11.0], "longitudinal_sound_speed_km_per_s": 6.96, "transverse_sound_speed_km_per_s": 4.16, "mean_sound_speed_km_per_s": 4.61, "debye_temperature_K": 566, "minimum_lattice_thermal_conductivity_W_per_m_K": 1.4}, "measured": ["Measured on MoO3 (Pnma): Debye temperature 340 K (calorimetric, specific heat).", "Measured on MoO3 (orthorhombic, Pnma): density 4.69 g/cm³.", "Measured on MoO3 (Pnma): density 4.7 g/cm³ (given as relative density).", "Measured on MoO3 (orthorhombic, Pnma): density 4.71 g/cm³."], "ground_state": {"method": "r²SCAN", "program": "dft", "energy_above_hull_meV_per_atom": 29, "magnetic_order": "none"}, "notes_on_the_results": {"notes": ["The crystal is so anisotropic that its polycrystal's moduli are only a rough guide.", "The remaining notes are on the crystal's structure and ground state.", "The crystal lies 29 meV per atom above another structure of this formula, one from the Materials Project in space group P2_1/c.", "In r²SCAN, a gap as narrow as this crystal's is often half the real one, or less."]}, "run_times": {"this_property": ["r²SCAN relaxation in a fixed cell for the elastic constants, 4 runs (8 atoms, 2,704 k-points, 4 steps): 46 to 73 s each on 16 vCPUs (AMD EPYC), summing to 4.2 min."]}}